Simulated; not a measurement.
{"formula": "CeHgBr6", "space_group": "P-31m", "property": "electric field gradients and quadrupole couplings", "method": {"name": "r²SCAN+rVV10", "program": "dft", "known_error": "These runs use's own PAW data, which differ from the ground state's."}, "notes": ["The gradients are for atoms at rest. Vzz is the tensor's principal value of largest size. A coupling is the size of eQVzz/h, for the isotope's tabulated quadrupole moment Q (Stone, IAEA, INDC(NDS)-0833, 2021).", "Spin–orbit coupling is left out, which can move the gradients at and beside Ce and Hg. In our tests it moved some heavy elements' by next to nothing, and Bi's in Bi₂Se₃ by over half.", "We haven't compared a gradient at Hg with measurement, so the known error doesn't cover it.", "The remaining notes are on the crystal's structure and ground state.", "r²SCAN leaves the 4f electron of trivalent Ce at the Fermi level, which can make an insulator a metal. A partly filled 4f shell has several states in r²SCAN, and a calculation can end in one that is up to 0.1 eV per atom above the lowest.", "The gap of a halide in r²SCAN+rVV10 is typically 25 to 35% too narrow, by our tests.", "With spin–orbit coupling a gap in r²SCAN+rVV10 is usually too narrow, so it needn't be nearer the real one than the gap without."], "caution": "Some of these results are doubtful; see the notes after them.", "structure": {"cell": {"a": 6.7, "c": 6.891}, "sites": [["Ce", "1a", 0, 0, 0], ["Hg", "1b", 0, 0, 0.5], ["Br", "6k", 0.3314, 0, 0.2469]], "relaxed_in": "r²SCAN+rVV10", "starting_structure": "a calculated one from the Alexandria database"}, "values": {"sites": {"Ce": {"Vzz_1e21_V_per_m2": -2.38, "asymmetry": 0.01}, "Hg": {"Vzz_1e21_V_per_m2": -3.9, "asymmetry": 0.02, "Vzz_axis": "along c", "isotope": "201Hg", "quadrupole_coupling_size_MHz": 36.5, "highest_NQR_line_MHz": 18.3}, "Br": {"Vzz_1e21_V_per_m2": 18.4, "asymmetry": 0.81, "isotope": "79Br", "quadrupole_coupling_size_MHz": 137, "highest_NQR_line_MHz": 75.6}}}, "ground_state": {"method": "r²SCAN+rVV10", "program": "dft", "energy_above_hull_meV_per_atom": 57, "magnetic_order": "none"}, "notes_on_the_results": {"notes": ["Where the asymmetry is near 1, Vzz's sign and axis say little.", "The remaining notes are on the crystal's structure and ground state.", "The crystal's relaxation began in space group C2/m with 8 atoms in the primitive cell, and ended within 0.03 Å of the higher symmetry of space group P-31m.", "Its Ce comes out tetravalent, with no moment, which is doubtful in a compound without N, O, F or Cl: in our tests Ce was trivalent in all 30 such compounds that had a gap and a measured structure, though most of their formulas ask for that. So the real crystal, if it exists, may have moments on Ce, and then a narrower gap or none, whatever the method's usual error."]}, "run_times": {"this_property": ["r²SCAN+rVV10 single point with electric field gradients (8 atoms, 144 k-points): 34 s on 4 vCPUs (Intel Xeon)."]}}